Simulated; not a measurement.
{"formula": "MoF5", "space_group": "C2/m", "property": "relaxed structure and ground state", "method": {"name": "OFR2", "program": "VASP 6.6.1", "in_general": "The crystal is relaxed with density functional theory in VASP, a plane-wave PAW code, using OFR2, a meta-GGA functional that takes the density's Laplacian in place of the orbitals' kinetic energy, with spin. DFT starts from a learned potential's guess (PET-MAD or PET-OMat) where that lies near the starting structure, and from the starting structure too where the guess goes far. A few collinear magnetic orders are tried wherever a moment survives, and the relaxation keeps the starting symmetry unless such an order lowers it. All this is at 0 K, for perfectly ordered crystals, without zero-point energy, spin–orbit coupling, a Hubbard U or long-range dispersion forces. VASP gives the energies, forces and stresses, and our own optimiser moves the atoms and the cell, with the stress corrected for the finite cutoff. In our tests 14 of 17 magnets with up to four atoms gave a result, for 4 to 38 core-hours each, and most larger ones hadn't after three hours on 16 CPUs. Its stress missed its energy's slope by enough to move the volumes of elemental H, Mn and Fe by 4 to 5%, and its forces on Zr were noisy by up to 0.08 eV/Å. Two elements that it doesn't take here converged in it to energies that seem too low by over 0.1 eV per atom, and a compound could do the same.", "caveats": ["In our tests this functional took one or more elements, which it isn't run on, to energies that seem too low by over 0.1 eV per atom. A compound could do the same."]}, "structure": {"cell": {"a": 9.484, "b": 14.19, "c": 5.057, "beta": 97.07}, "sites": [["Mo", "4g", 0, 0.2045, 0], ["Mo", "4i", 0.2588, 0, 0.7496], ["F", "4i", 0.1321, 0, 0.4492], ["F", "4i", 0.3348, 0, 0.0974], ["F", "8j", 0.1068, 0.1853, 0.319], ["F", "8j", 0.1163, 0.2943, 0.8787], ["F", "8j", 0.1275, 0.1021, 0.8708], ["F", "8j", 0.1264, 0.407, 0.3584]], "relaxed_in": "OFR2", "starting_structure": "a calculated one from the Materials Project", "before_relaxation": {"space_group": "C2/m", "cell": {"a": 9.505, "b": 14.109, "c": 5.052, "beta": 96.62}, "sites": [["Mo", "4g", 0, 0.2069, 0], ["Mo", "4i", 0.2596, 0, 0.7422], ["F", "4i", 0.1328, 0, 0.4434], ["F", "4i", 0.3372, 0, 0.0886], ["F", "8j", 0.1055, 0.1878, 0.3192], ["F", "8j", 0.1186, 0.2966, 0.8807], ["F", "8j", 0.1272, 0.1024, 0.8696], ["F", "8j", 0.1272, 0.4053, 0.3667]]}}, "values": {"volume_Å3_per_atom": 14.07, "density_g_per_cm3": 3.76, "formation_energy_eV_per_atom": -2.457, "band_gap_eV": 0.56, "least_direct_gap_eV": 0.56, "magnetic_order": "antiferromagnetic", "net_spin_moment_μB_per_formula_unit": 0.0, "largest_atomic_spin_moment_μB": 0.44}, "notes_on_the_results": {"notes": ["Relaxed MoF₅: space group C2/m, 24 atoms in the primitive cell, 14.07 Å³ per atom, 3.76 g/cm³", "Neighbours: Mo1 and Mo2 have 6 F at 1.82 to 2.05 Å [MoF₆ octahedron, uneven bonds, angles 83 to 96°]. F1, F2, F3, F4 and F6 have 1 Mo at 1.82 to 1.84 Å. F5 has 2 Mo at 2.05 Å (179° apart).", "The strongest bonds, judged by their lengths, form separate Mo₄F₂₀ groups, and the shortest contact between those is F–F at 2.62 Å.", "Formation energy: −2.457 eV per atom, from bcc Mo (space group Im-3m) and F₂ molecules.", "Magnetism: antiferromagnetic, with no net moment. Spins are opposed in all of the Mo1–Mo2 pairs at 4.10 Å and in none at 4.87 Å. The pairs that F bridges at over 140° are Mo–F–Mo at 4.10 Å (179°), all opposed. The moments within atomic spheres, whose radii are about 0.4 of each atom's shortest bond and so grow with it, are Mo1 ±0.44, Mo2 ±0.44, F4 ±0.06, F6 ±0.06 μB.", "This is the lowest state found from 15 collinear starts. On the structure relaxed from parallel spins, rougher runs with fewer k-points give the states these energies in meV per Mo, by the share of pairs that are opposed: this order (all of Mo1–Mo2 at 4.12 Å, none at 4.85 Å and all of Mo1–Mo1 at 5.06 Å), −56; all of Mo1–Mo2 at 4.12 Å, half at 4.85 Å and all of Mo1–Mo1 at 5.06 Å, −50; all of Mo1–Mo2 at 4.12 Å, all at 4.85 Å and all of Mo1–Mo1 at 5.06 Å, −37; parallel, 0. With each relaxed and with the full k-points, this state lies 35 meV per Mo below parallel spins. The list leaves out further states, from −37 up.", "Band gap (OFR2): 0.56 eV, direct. That is in the zone of the magnetic cell, which is twice as large as the crystal's primitive cell and folds its bands."]}, "run_times": {"this_calculation": ["VASP, OFR2 single point, 2 runs (24 atoms, light settings): 8.4 min (16 k-points, spin-polarised) and 9.8 min (36 k-points) on 4 vCPUs (Intel Xeon).", "VASP, OFR2 single point, 18 runs (spin-polarised): from 4.3 min (24 atoms, 36 k-points, light settings) to 30 min (48 atoms, 24 k-points, light settings) on 16 vCPUs, summing to 4.5 h.", "VASP, OFR2 single point (48 atoms, 32 k-points, spin-polarised): 26 min on 32 vCPUs (AMD EPYC).", "The learned potential PET-OMat, finite-difference Hessian to precondition DFT's relaxation, 5 runs: from 12 s (24 atoms) to 16 s (48 atoms) on 4 vCPUs (AMD EPYC), summing to 70 s.", "VASP, OFR2 relaxation, 6 runs (spin-polarised): from 18 min (24 atoms, 72 k-points, 3 steps) to 79 min (48 atoms, 32 k-points, 3 steps) on 32 vCPUs, summing to 5.5 h.", "VASP, OFR2 single point with band energies (48 atoms, 32 k-points, bands at 127 k-points, spin-polarised): 69 min on 32 vCPUs (Intel Xeon).", "Together these used 299 vCPU-hours."]}}